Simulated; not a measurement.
{"formula": "CsMn(SCN)3", "space_group": "P2_1/c", "property": "orbital make-up of the electronic states", "method": {"name": "r²SCAN, with Löwdin's projections of the states", "program": "our DFT code", "known_error": "In our tests on 61 crystals, our DFT code and VASP agreed within 0.05 eV on a centre and 1 point on a share nine times in ten, but another choice of orbitals often changes a share by 10 to 60% of itself, and typically moves a centre by 0.1 eV, or by 0.3 for an early metal's d and 0.7 for a metal's p."}, "notes": ["Our DFT code projects the states on free atoms' orbitals, made orthogonal by Löwdin's method, and our own script averages over energy, so counts and shares are approximate.", "A shell's centre is the mean energy of the middle 80% of its filled states, over all its element's atoms, and its marks are the means around their 10% and 90% points. Its count includes its share of the bonds, so a formally empty shell has one too.", "What a shell has below the lowest energy that is counted, as in the 2s bands of N, O and F, is left out, so its count can be short.", "Energies are from the valence-band top, and states are counted down to −12 eV, or −17 for Cs 5p. A shell may have gaps between its marks, so its centre is a mean and needn't be a level. Weight in a distant band can pull a mark far out, and the centre too.", "The shares of the highest filled and the lowest empty state are means over any states that are degenerate with them. Those within 0.3 eV can differ, since a flatter band nearby can outweigh that state.", "The rest of the states lies in shells that aren't named, such as most elements' outer s, or in no orbital, as between the atoms. Most metals' empty p shells aren't projected on, so their neighbours' counts and shares take in part of that weight.", "The empty d shell of Cs isn't projected on, so the other atoms' shares take in part of that weight.", "These states are calculated without spin–orbit coupling, which would split Cs 5p.", "The remaining notes are on the crystal's structure and ground state.", "r²SCAN can choose the wrong magnetic order, or give one to a crystal that really has none."], "caution": "The crystal's structure or ground state is in some doubt; see the notes after the results.", "structure": {"cell": {"a": 5.681, "b": 13.665, "c": 13.547, "beta": 109.08}, "sites": [["Cs", "4e", 0.071, 0.2206, 0.2148], ["Mn", "2a", 0, 0, 0], ["Mn", "2d", 0.5, 0, 0.5], ["C", "4e", 0.0369, 0.5961, 0.0758], ["C", "4e", 0.3236, 0.5494, 0.738], ["C", "4e", 0.4812, 0.6224, 0.4944], ["N", "4e", 0.1535, 0.0611, 0.426], ["N", "4e", 0.2093, 0.5028, 0.6654], ["N", "4e", 0.2783, 0.5911, 0.4738], ["S", "4e", 0.239, 0.1671, 0.9776], ["S", "4e", 0.2956, 0.6482, 0.0783], ["S", "4e", 0.4797, 0.6157, 0.8383]], "relaxed_in": "r²SCAN", "starting_structure": "a measured one from the Crystallography Open Database"}, "values": {"filled_shells": {"Cs 5p": {"electrons_per_atom": 6.0, "centre_eV": -8.1, "lower_mark_eV": -8.3, "upper_mark_eV": -7.3}, "Mn 3d": {"electrons_per_atom": 5.2, "centre_eV": -2.3, "lower_mark_eV": -4.8, "upper_mark_eV": -0.3}, "C 2p": {"electrons_per_atom": 2.1, "centre_eV": -4.96, "lower_mark_eV": -6.1, "upper_mark_eV": -4.1}, "N 2p": {"electrons_per_atom": 3.8, "centre_eV": -4.47, "lower_mark_eV": -7.1, "upper_mark_eV": -1.4}, "S 3p": {"electrons_per_atom": 4.3, "centre_eV": -3.06, "lower_mark_eV": -6.9, "upper_mark_eV": -1.1}}, "shares_within_0.3_eV_of_the_valence_band_top_percent": {"Mn 3d": 53, "S 3p": 19, "N 2p": 14, "C 2p": 4, "the rest": 11}, "shares_within_0.3_eV_of_the_conduction_band_bottom_percent": {"Mn 3d": 64, "C 2p": 17, "S 3p": 7, "N 2p": 5, "the rest": 7}, "shares_of_the_highest_filled_state_percent": {"Mn 3d": 60, "N 2p": 13, "S 3p": 11, "C 2p": 4, "the rest": 12}, "shares_of_the_lowest_empty_state_percent": {"Mn 3d": 65, "C 2p": 16, "S 3p": 7, "N 2p": 3, "the rest": 8}}, "ground_state": {"method": "r²SCAN", "program": "our DFT code", "energy_above_hull_meV_per_atom": 175, "magnetic_order": "antiferromagnetic"}, "notes_on_the_results": {"notes": ["The highest energy at which Cs 5p holds most of the states is −7.91 eV, and the next band begins 0.10 eV above that.", "The remaining notes are on the crystal's structure and ground state.", "Without a U, the gap in r²SCAN of a compound with moments on an open d shell can be several times too narrow."]}, "run_times": {"this_property": ["Our DFT code, r²SCAN single point with density of states (88 atoms, 3×3×3 k-mesh, 100-point k-mesh for the density of states, spin-polarised): 26 min on 16 vCPUs (AMD EPYC)."]}}